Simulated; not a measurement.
{"material": "amorphous Ta₈₄Al₁₀Nb₆ oxide", "family": "optical oxide films and glasses", "design": {"base": "Ta", "second": "Al", "second_percent": 10, "third": "Nb", "third_percent": 6, "fourth": null, "fourth_percent": 0}, "nominal_atomic_percent": {"Al": 2.94, "Nb": 1.76, "O": 70.59, "Ta": 24.71}, "method": "One cell of this glass, which learned potentials quenched from the melt and DFT then relaxed. One cell's values scatter about the glass's. Springs kept the hot anions from pairing. So fast a quench leaves more disorder than a real glass has, and the composition may really crystallise or unmix. VASP then calculated the cells in r²SCAN+rVV10 at one k-point, without spin. A cell counts as relaxed if no force is over 0.15 eV/Å. A learned potential proposes how the ions follow a strain or a field, and directions in which it slides are pinned. That can leave one cell's modulus a fifth too high. The moduli are Voigt's averages, an upper bound. Neighbours are counted within 1.32 times the cation's usual distance to its three nearest anions, and their means are over the cations. The mean bond length averages each kind of bond's median. The formation energy is from the elements' crystals and molecules, whose runs had their own cutoff and k-meshes, with no correction. The electrons' responses are plain r²SCAN's. The spectrum is of independent electrons on a finer mesh, with the empty bands raised by HSE06's shift. Tauc's line is fitted where α is 30,000 to 200,000 per cm, and no gap is given where it ends well below the cells' lowest transitions. The index is at 633 nm, from ε∞ in a finite field, with that spectrum's dispersion.", "check_against_measurements": {"summary": "Against measurements on dense films and bulk glasses of oxides and oxynitrides, this method's mean error, and its root-mean-square error in a change, were: density 1% low and 5% (45 cases); Young's modulus 18% low and 21% (29 cases); index 1% high and 3% (34 cases); dielectric constant κ 3% low and 37% (76 cases); Tauc gap 13% low and 23% (31 cases, and 1 with no value). Over amorphous materials of all sorts, they were 1% high and 2% for 50 bond lengths, and 1% high and 13% for 53 coordination numbers. No formation energy or thermal conductivity was compared.", "properties": {"density": {"bar": "met", "least_change_taken_as_resolved": "12%"}, "Young's modulus": {"bar": "missed, with an error in a change of 21% (23% among films), against a bar of 11% and 64% for predicting no change", "least_change_taken_as_resolved": "26%"}, "refractive index": {"bar": "missed, with an error in a change of 4.1% among films, against a bar of 3.5% and 19% for predicting no change", "least_change_taken_as_resolved": "7%"}, "dielectric constant κ": {"bar": "missed, with an error in a change of 37% (45% among films), against a bar of 15% and 90% for predicting no change", "least_change_taken_as_resolved": "57%"}, "Tauc gap": {"bar": "missed, with an error in a change of 23%, against a bar of 9% and 39% for predicting no change", "least_change_taken_as_resolved": "26%"}, "mean bond length": {"bar": "missed, with an error in a change of 2.7% among films, against a bar of 2% and 22% for predicting no change", "least_change_taken_as_resolved": "4%"}, "mean coordination number": {"bar": "missed, with an error in a change of 13% (15% among films), against a bar of 10% and 69% for predicting no change", "least_change_taken_as_resolved": "17%"}}}, "atoms_in_the_cell": {"Al": 3, "Nb": 2, "O": 72, "Ta": 25}, "density_g_per_cm3": 6.982, "youngs_modulus_gpa": 81.28, "mean_coordination": 5.4, "mean_bond_length_angstrom": 1.941, "formation_energy_ev_per_atom": -3.014, "static_dielectric_constant": 16.827, "refractive_index": 2.059, "tauc_gap_ev": 4.676, "bulk_modulus_gpa": 63.734, "shear_modulus_gpa": 31.566, "electronic_dielectric_constant": 4.069, "hse06_gap_between_levels_at_gamma_ev": 4.501, "failures": [], "structure_from_the_learned_potential": {"cubic_cell_side_angstrom": 11.405, "positions_angstrom": {"Al": [[5.733, 6.369, 6.649], [10.313, 10.283, 10.589], [9.887, 5.158, 11.137]], "Nb": [[4.602, 0.107, 8.279], [8.324, 9.275, 1.258]], "O": [[3.859, 7.999, 1.09], [5.063, 10.244, 4.096], [10.054, 8.941, 9.479], [10.555, 4.672, 7.768], [3.627, 7.964, 4.027], [3.863, 1.289, 4.816], [6.007, 3.213, 5.915], [6.487, 8.829, 1.073], [6.305, 1.343, 3.92], [5.525, 0.285, 1.434], [11.026, 3.26, 5.385], [0.157, 11.291, 9.793], [1.788, 2.387, 10.512], [8.693, 10.501, 11.327], [7.527, 6.35, 2.674], [7.801, 1.521, 6.599], [11.106, 3.61, 2.249], [8.457, 7.348, 5.247], [8.506, 4.499, 5.903], [8.782, 10.001, 5.358], [11.026, 8.53, 6.563], [6.94, 5.857, 7.779], [3.975, 4.108, 4.543], [8.746, 7.845, 0.009], [3.985, 10.186, 9.477], [6.448, 0.088, 8.523], [1.705, 6.772, 8.07], [4.028, 4.171, 9.546], [10.598, 0.226, 6.03], [2.15, 3.999, 1.131], [8.628, 4.496, 0.771], [4.191, 5.817, 7.248], [9.678, 8.256, 2.439], [1.225, 8.34, 2.245], [9.298, 6.936, 7.742], [4.565, 2.011, 7.767], [5.554, 8.099, 6.28], [8.591, 10.593, 2.726], [1.56, 8.857, 9.431], [2.259, 10.66, 0.23], [1.156, 10.507, 7.604], [4.382, 10.659, 6.666], [0.41, 2.141, 7.778], [8.933, 5.795, 9.793], [0.62, 1.141, 1.334], [1.107, 5.218, 5.597], [9.423, 0.502, 8.64], [6.087, 5.998, 0.471], [9.052, 1.571, 4.163], [5.998, 3.351, 1.022], [2.83, 11.06, 2.73], [7.997, 9.026, 7.921], [4.061, 2.229, 2.303], [2.57, 3.108, 6.902], [6.623, 7.996, 9.896], [3.912, 5.614, 2.348], [2.635, 8.687, 6.306], [8.153, 3.314, 8.598], [6.223, 5.851, 5.053], [10.875, 6.277, 0.705], [7.207, 1.588, 10.458], [1.734, 4.381, 8.72], [11.138, 9.972, 0.718], [1.753, 3.227, 3.691], [2.665, 0.742, 8.707], [11.344, 10.829, 3.425], [10.89, 3.761, 10.879], [7.504, 3.92, 3.446], [10.232, 5.814, 3.659], [4.4, 1.648, 10.349], [4.037, 6.965, 10.021], [1.341, 5.967, 2.995]], "Ta": [[0.204, 4.35, 3.974], [9.651, 11.214, 4.183], [9.097, 8.539, 6.53], [1.021, 10.777, 1.808], [7.831, 1.422, 8.482], [3.24, 3.831, 2.749], [2.883, 2.726, 9.045], [8.549, 7.781, 9.476], [2.906, 7.237, 2.513], [3.226, 5.785, 8.798], [0.648, 4.001, 6.938], [1.243, 8.516, 7.518], [4.501, 0.406, 3.123], [11.074, 7.061, 2.331], [7.109, 4.794, 1.637], [5.431, 7.605, 11.302], [7.41, 2.405, 4.858], [4.162, 2.78, 5.85], [7.929, 5.735, 4.447], [5.744, 1.689, 0.17], [2.067, 10.603, 9.826], [0.667, 2.961, 0.655], [4.323, 9.135, 5.458], [11.189, 0.436, 7.738], [8.62, 4.989, 7.827]]}}, "structure_relaxed_by_dft": {"cubic_cell_side_angstrom": 11.222, "positions_angstrom": {"Al": [[5.831, 6.449, 6.757], [10.012, 10.1, 10.302], [9.661, 4.936, 10.988]], "Nb": [[4.489, 0.049, 8.194], [8.223, 9.36, 1.23]], "O": [[3.772, 8.156, 1.138], [5.031, 10.023, 3.946], [9.716, 8.915, 9.023], [10.462, 4.364, 7.827], [3.537, 7.767, 3.991], [3.612, 1.255, 4.601], [5.887, 3.187, 6.047], [6.425, 8.76, 1.144], [6.145, 1.354, 3.961], [5.57, 0.26, 1.427], [0.089, 3.245, 5.414], [0.196, 10.969, 9.661], [1.773, 2.063, 10.53], [8.442, 10.556, 11.033], [7.222, 6.292, 2.675], [7.741, 1.542, 6.585], [10.954, 3.449, 2.334], [8.368, 7.379, 5.071], [8.454, 4.425, 5.832], [8.682, 10.06, 5.438], [10.938, 8.363, 6.063], [7.081, 6.093, 7.905], [4.53, 3.756, 3.934], [8.584, 7.933, 11.096], [3.918, 9.785, 9.272], [6.328, 0.21, 8.412], [1.644, 6.2, 7.717], [4.03, 3.883, 9.402], [10.69, 0.4, 6.032], [2.043, 3.959, 1.0], [8.353, 4.333, 0.773], [4.343, 5.941, 7.438], [9.344, 8.137, 2.413], [1.094, 8.281, 2.164], [9.433, 6.817, 7.535], [4.037, 1.844, 7.452], [5.621, 8.08, 6.147], [8.554, 10.604, 2.734], [1.428, 8.238, 9.188], [2.058, 10.115, 0.205], [1.059, 10.013, 7.533], [4.269, 10.509, 6.523], [1.042, 2.216, 7.665], [8.861, 5.714, 9.656], [0.491, 0.977, 1.374], [0.684, 5.616, 5.495], [9.539, 0.811, 8.517], [6.056, 5.99, 0.401], [8.992, 1.723, 4.212], [5.457, 3.468, 1.144], [2.719, 10.678, 2.646], [7.667, 8.728, 7.674], [3.731, 1.894, 1.831], [2.777, 3.871, 6.374], [6.347, 8.015, 9.729], [3.821, 5.63, 2.095], [2.698, 8.35, 6.302], [7.912, 3.37, 8.533], [6.214, 5.761, 5.199], [10.608, 6.121, 0.656], [6.962, 1.735, 10.431], [1.725, 4.181, 8.832], [10.647, 9.727, 0.717], [2.053, 3.595, 3.62], [2.418, 0.437, 8.588], [11.218, 10.537, 3.499], [10.588, 3.485, 10.736], [7.36, 3.883, 3.442], [9.944, 5.668, 3.524], [4.278, 1.321, 10.043], [3.808, 6.717, 10.162], [1.22, 5.992, 2.919]], "Ta": [[0.324, 4.38, 3.94], [9.599, 11.168, 4.24], [9.016, 8.456, 6.432], [0.889, 10.397, 1.776], [7.801, 1.49, 8.46], [3.441, 3.744, 2.345], [2.689, 2.459, 8.991], [8.253, 7.611, 9.248], [2.801, 7.211, 2.429], [3.254, 5.54, 8.84], [0.888, 4.324, 6.899], [1.146, 8.045, 7.223], [4.321, 0.331, 3.038], [10.753, 6.964, 2.262], [6.85, 4.741, 1.645], [5.298, 7.614, 11.205], [7.286, 2.421, 4.861], [4.111, 2.827, 5.57], [7.844, 5.702, 4.382], [5.435, 1.7, 0.238], [1.987, 9.987, 9.603], [0.579, 2.785, 0.724], [4.295, 8.981, 5.357], [0.157, 0.521, 7.713], [8.663, 4.93, 7.714]]}}, "run_times": ["melt and quench on the learned potential PET-MAD-S 1.6 (with VASP's single points, to correct its pressure), 6 runs (102 atoms): 8,109 to 9,781 s each on 4 vCPUs (AMD EPYC).", "r²SCAN+rVV10 relaxation in VASP, 6 runs (102 atoms): 479 to 3,087 s each on 16 vCPUs (AMD EPYC, Intel Xeon).", "r²SCAN response to a field in VASP, 4 runs (102 atoms): 2,315 to 3,016 s each on 16 vCPUs (AMD EPYC).", "r²SCAN+rVV10 force constants in VASP, 4 runs (102 atoms): 488 to 1,052 s each on 16 vCPUs (AMD EPYC, Intel Xeon).", "r²SCAN+rVV10 elastic constants in VASP, 6 runs (102 atoms): 901 to 1,525 s each on 16 vCPUs (AMD EPYC, Intel Xeon).", "HSE06 levels in VASP, 4 runs (102 atoms): 251 to 376 s each on 16 vCPUs (AMD EPYC, Intel Xeon).", "r²SCAN optical spectrum in VASP, 4 runs (102 atoms): 518 to 1,276 s each on 16 vCPUs (AMD EPYC, Intel Xeon)."]}